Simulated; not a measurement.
{"formula": "BaEuZn2O2Se2", "space_group": "P3m1", "property": "band gap", "method": {"name": "HSE06, without phonons or spin–orbit coupling", "program": "our DFT code", "known_error": "In our tests on three rock-salt chalcogenides of divalent europium, HSE06's gap was 1 to 1.5 eV narrower than the measured one, and we have no test on its other compounds."}, "notes": ["The least direct gap is taken within one spin.", "With divalent europium this gap depends on the code: VASP's is usually about 0.3 eV narrower than our DFT code's.", "HSE06 with spin–orbit coupling isn't set up here for magnets.", "The remaining notes are on the crystal's structure and ground state.", "r²SCAN can make the volume of a compound of divalent Eu 5% too small.", "r²SCAN can choose the wrong magnetic order in a metal."], "caution": "The crystal's structure or ground state is in some doubt; see the notes after the results.", "values": {"band_gap_eV": 0.82, "gap_type": "indirect", "valence_top_at": "K", "conduction_bottom_at": "Γ", "least_direct_gap_eV": 1.06, "least_direct_gap_at": "Γ", "band_gap_with_spin_orbit_eV": null}, "structure": {"cell": {"a": 4.08, "c": 11.952}, "sites": [["Ba", "1a", 0, 0, 0], ["Eu", "1b", "1/3", "2/3", 0.5009], ["Zn", "1c", "2/3", "1/3", 0.2915], ["Zn", "1c", "2/3", "1/3", 0.7696], ["O", "1c", "2/3", "1/3", 0.4504], ["O", "1c", "2/3", "1/3", 0.9282], ["Se", "1a", 0, 0, 0.6948], ["Se", "1b", "1/3", "2/3", 0.2184]], "relaxed_in": "r²SCAN", "starting_structure": "a calculated one from the Open Quantum Materials Database"}, "ground_state": {"method": "r²SCAN", "program": "our DFT code", "energy_above_hull_meV_per_atom": 39, "band_gap_eV": 0.0, "magnetic_order": "ferromagnetic", "kind_of_order_is_decided_in_this_method": false}, "notes_on_the_results": {"notes": ["Both edges belong to the majority spin.", "The structure was relaxed as a metal's, since r²SCAN leaves it no gap.", "The remaining notes are on the crystal's structure and ground state.", "The magnetic order is undecided, since the lowest states are too close to rank with confidence.", "r²SCAN puts europium's filled 4f states too high, which often closes a gap, and then makes its magnetic order unreliable. In that functional the crystal's electrons nearly fill whole bands, so the real one may well be a semiconductor."]}, "run_times": {"this_property": ["Our DFT code, HSE06 single point with band energies, 2 runs (8 atoms, 144 k-points, bands at 5 k-points, spin-polarised): 50 to 54 s each on 16 vCPUs (AMD EPYC).", "Our DFT code, PBEsol+U single point, 2 runs (8 atoms, 36 k-points, spin-polarised): 6 to 8 s each on 4 vCPUs (Intel Xeon).", "Our DFT code, PBEsol+U search for the lowest filling of the orbitals (8 atoms, 36 k-points, spin-polarised, light settings): 17 s on 4 vCPUs (Intel Xeon).", "Together these used 30 vCPU-minutes."]}}